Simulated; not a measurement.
{"title": "A matched pair for the selective deposition of Ru: Ru(EtCp)₂, with EtOH as the inhibitor, on Ru(0001) and on Ta₂O₅", "precursor": "Ru(EtCp)₂ [bis(ethylcyclopentadienyl)ruthenium]", "inhibitor": "EtOH [ethanol]", "co-reactant": "H₂ [hydrogen]", "series": ["Selective deposition: Ru(EtCp)₂ [bis(ethylcyclopentadienyl)ruthenium], after each inhibitor, on two surfaces. The first is bare Ru(0001), and the second is amorphous Ta₂O₅ with 4.7 OH per nm²", "Selective deposition: Ru(EtCp)₂ [bis(ethylcyclopentadienyl)ruthenium], after EtOH [ethanol], on two surfaces. The first is bare Ru(0001), and the second is each member in turn"], "method": "Plane-wave PAW DFT, on periodic slabs. Learned potentials quenched any glass and proposed the poses and paths, and r²SCAN+rVV10 refined the lowest, so it gives the structures, bond lengths and charges. The other functionals' energies are single points on those structures, with hybrids only where the slab has a gap. A lower pose or path may exist, and only a few sorts of first reaction were searched. On a layer those were up to three sorts at what is left of the surface, and one attack on the inhibitor.", "known_errors": "Such calculations failed our test of whether they predict a measured selectivity. A kinetic rule, which we fixed beforehand, turned their energies into a call of growth on one surface, on the other, or with no selectivity. It was right for 22 of 50 published cases (44%), where always saying “no selectivity” is right for 25. Of the 25 selective cases it got 6 and had 3 backwards, and it called 9 of the other 25 selective. Where all the functionals agreed it was right for 19 of 38. On 24 further cases it got 11, as does that same guess. This tests the slabs, the energies and that rule together, and says nothing of any one energy's accuracy. The simpler comparisons of rates that are given here weren't tested themselves, and neither they nor the methods' agreement should be read as a forecast of whether or where a film grows. Each surface is one small, ideal patch, which is taken to stay as it is. A rate is that of the most reactive site that was found, however scarce, so a face with few such sites can seem as reactive as one with many. Steps, grain boundaries, dirt, later reactions, the precursor's decomposition in the gas and the growth of nuclei are left out, so a ratio of first steps' rates isn't a film's selectivity. This method's transition states missed our check against measurements: r²SCAN+rVV10 put 18 of 19, mostly of small molecules on silicon and metals, lower against the gas than experiments do, and was off by 0.38 eV on average (76% of their mean size, or 3.7 decades in a rate at 250 °C), and rev-vdW-DF2 by 0.30 eV (59%). A second check judged r²SCAN+rVV10's mean errors by pass marks that we fixed beforehand. Its measurements are mostly of small molecules, and its desorptions mostly of weakly bound ones, near 200 K. The 55 free-energy barriers to desorption from metals were 22% off, mostly too high, which passes, but is no better than guessing one value for all (rev-vdW-DF2 was 30% off, mostly too low, and misses). Without Au and Ag r²SCAN+rVV10's error is 32%, which would miss. The 31 on bare oxides and graphite were 18% off, which passes (rev-vdW-DF2 was 29% off, and misses). The 20 prefactors of desorption were 1.5 decades off, mostly too high, which only just passes, but is no better than guessing one value for all. The 16 free-energy barriers to a first reaction on metals were 26% off, mostly too low, which misses (rev-vdW-DF2 was 26% off, mostly too low, and misses). The 14 free-energy barriers to a layer's decomposition on metals were 51% off, mostly too high, which misses, and is no better than guessing one value for all (rev-vdW-DF2 was 50% off, and misses). The worst was four times too high, in a perfect layer that left its fragments no free site, and 3 more layers gave no value. The 10 chances that a precursor reacts at a collision were 4.2 decades off, too high in 8, which misses, and is no better than guessing one value for all (rev-vdW-DF2 was 4.0 decades off, too high in 8, and misses). About half of those references are our estimates from the dose that saturates a face, whereas the calculation is for its best site. The 12 chances that H₂ or CH₄ reacts at a collision with a metal were 1.6 decades off, too high in 12, which passes (rev-vdW-DF2 was 1.0 decades off, too high in 10, and passes). The 43 full layers' densities were 27% off, which misses. On metals the outcome was right for 42 of 43 molecules that react on heating, and 18 of 27 that leave whole, which misses. Another 5 of its slowest cases hadn't ended. No rate was checked for a precursor of Mo, Ru or Hf, on a native oxide, or for any precursor on a layer. The Ta₂O₅ slab isn't in its lowest form. The values here count from the slab as it was prepared, unless they say otherwise.", "definitions": "Energies are electronic ones, in eV, with no zero-point term. A binding energy, a top and a reaction energy count from the surface and the molecule apart, and are negative where they lie lower. A reaction's top is its highest saddle, or what stands in for one, and its products may lie higher still. Its barrier is that top above the whole molecule's bound state, as it's given. No barrier was searched between that state and the gas or a path's start, so the desorption barrier is taken as the binding's size. A reaction's values are those of the site where its path was followed, and its product may lie lower at another. A table of the fastest reaction's rates takes each method's own fastest at each temperature. But on a layer each reaction's way in from the gas was followed too, and gives the top where it's the harder step. A layer's loss counts from the intact layer, with any co-reactant apart. It's that of one of the better-held molecules, so a weaker one may go sooner, and the last ones later. A method that has no value for it is given r²SCAN+rVV10's in the fates. Those and the uptakes are a freshly dosed layer's, before any co-reactant. A star marks what is bound to the surface, and ·H a molecule or ligand that has taken up a hydrogen.", "rates": {"about": "Rates are by transition-state theory, from each named method's energies on r²SCAN+rVV10's structures, with a value for each temperature. The spread is the range of the methods' logarithms. rev-vdW-DF2 and optB88-vdW are close kin, so their agreement shows little. Gases are ideal, with their translation, rigid rotation, symmetry number and spin. Calculated vibrations are r²SCAN+rVV10's harmonic ones, of the whole molecule and of the surface's light atoms that it engages. A small imaginary one counts as real, and any under 50 cm⁻¹ is raised to that. Estimated vibrations come from a rule of ours, which turns a gas's rigid motions into soft vibrations and is fitted to calculated ones, so their prefactors are only typical ones. On 919 calculated states, most of them outside that fit, it misses the free energy's thermal part by 12% on average (about 13-fold in a rate at 280 °C), and by far more with bulky ligands, so it's shifted to match a like calculated state where there is one. For a bulky precursor that is bonded or reacting on an insulator's layer, that shift instead comes from fits of ours to how tightly its structure is held, made on about 4,000 calculated states. With each face left out in turn, they miss those states' thermal part by 5% on average (about threefold in a rate at 250 °C). They're less sure in the most crowded states, and at a top that is no saddle. On a conductor's layer the same fits are used, and are less sure, since they were made on insulators. They're corrected there by half of their mean miss on the clean face, for that precursor or else for others. Every site is taken to cover 0.2 nm², to match the calculated one, to ignore its neighbours and to trap each molecule that strikes it while it's empty. Desorption follows from that by detailed balance. “At once” marks a constant over kT/h, about 10¹³ s⁻¹, where this theory fails and no spread is given. A reaction's rate is how fast an unreacted site is converted for good, if that were its only reaction. A product can fall back until its by-product leaves, or until a further step uses it up, which is assumed to take a second. Only the time that a site spends unreacted is counted, so a rate can exceed that step's. A layer's group that leaves as a molecule counts as lost only once it's in the gas. An H atom that splits off an arriving molecule on a metal is assumed not to return. The rate includes the wait for a molecule, so it can't exceed the collisions, and methods that all reach that limit may still differ on the barrier. Tunnelling, other conformers and a weakly bound molecule's free gliding are left out, so the spread isn't the whole error. These are single steps on an ideal face, and not rates of growth.", "celsius": [150, 250, 350], "pressures_Pa": {"precursor": 10, "inhibitor": 100, "co-reactant": 100}}, "surfaces": {"Ru(0001)": {"is": "bare Ru(0001)", "work_function_eV": {"r²SCAN+rVV10": 5.15}}, "Ta₂O₅": {"is": "amorphous Ta₂O₅ with 4.7 OH per nm²", "note": "This is one patch of 1.3 nm² of one glass, whose sites differ from each other and from other patches'.", "slab's_band_edges_from_the_vacuum_eV": {"r²SCAN+rVV10": {"highest_filled": -6.63, "lowest_empty": -2.87}, "HSE06-D3(BJ)": {"highest_filled": -7.41, "lowest_empty": -2.54}}}}, "precursor_on_the_clean_surfaces": {"Ru(0001)": {"doubts": ["Some of these results are doubtful; see the notes after them."], "whole_molecule": {"shortest_distances_Å": {"its Ru to the face's Ru": 2.56, "its C to the face's Ru": 2.14}, "its_most_stretched_bond": "Ru–C, by 114%", "bader_charge_of_the_bound_molecule_e": -0.38, "binding_energy_eV": {"r²SCAN+rVV10": -3.15, "rev-vdW-DF2": -2.7, "optB88-vdW": -2.62, "spread": "0.53 eV (17%)"}, "vibrations": "calculated", "desorption": {"log10_prefactor_per_second_at_250_C": 18.1, "log10_rate_constant_per_second": {"r²SCAN+rVV10": [-20.3, -13.0, -8.0], "rev-vdW-DF2": [-15.0, -8.6, -4.3], "optB88-vdW": [-14.0, -7.9, -3.7], "spread": [6.3, 5.1, 4.3]}}}, "fastest_reaction_by_r²SCAN+rVV10_at_250_C": {"equation": "Ru(EtCp)₂ → C₁₄H₁₇Ru* + H*, by C–H scission", "doubts": ["Its top is the highest structure on the lowest way through all that DFT's search calculated, and may be no true saddle.", "Some of these results are doubtful; see the notes after them."], "sort": "scission of one of its C–H bonds", "lengths_at_its_top_Å": {"C–H, parting": 1.44}, "bader_charge_of_the_gas's_atoms_at_its_end_e": -0.59, "reaction_energy_eV": {"r²SCAN+rVV10": -3.94, "rev-vdW-DF2": -3.44, "optB88-vdW": -3.31, "spread": "0.63 eV (16%)"}, "vibrations": "calculated", "log10_prefactor_per_second_at_250_C": 13.0, "notes_on_the_results": {"doubts": ["An approximate top stands in for its transition state, so its rate is rough.", "On its path the molecule comes near its periodic image, so the values include that contact."]}}, "other_reactions": [{"equation": "Ru(EtCp)₂ → Ru(EtCp)* + EtCp*", "no_result": "DFT followed it, but its top, its product or its rate was unsound, so its values are left out. As calculated it wasn't clearly faster than those that are given, though it might be."}], "notes_on_the_results": {"doubts": ["The bound molecule comes within 2.3 Å of its periodic image, so its energy includes that contact.", "The bound molecule has a bond far longer than in the gas (Ru–C, by 114%), so it's only loosely called whole. Its binding, and the barriers that count from it, are those of a molecule that has already opened or partly come apart."]}}}, "inhibitor_on_the_clean_surfaces": {"Ru(0001)": {"whole_molecule": {"shortest_distances_Å": {"its O to the face's Ru": 2.25}, "bader_charge_of_the_bound_molecule_e": 0.02, "binding_energy_eV": {"r²SCAN+rVV10": -1.01, "rev-vdW-DF2": -0.82, "optB88-vdW": -0.85, "spread": "0.19 eV (19%)"}, "vibrations": "calculated", "desorption": {"log10_prefactor_per_second_at_250_C": 16.4, "log10_rate_constant_per_second": {"r²SCAN+rVV10": [5.4, 7.5, 8.9], "rev-vdW-DF2": [7.6, 9.3, 10.5], "optB88-vdW": [7.2, 9.0, 10.2], "spread": [2.2, 1.8, 1.6]}}}, "fastest_reaction_by_r²SCAN+rVV10_at_250_C": {"equation": "EtOH → C₂H₅O* + H*, by C–H scission", "doubts": ["Some of these results are doubtful; see the notes after them."], "sort": "scission of one of its C–H bonds", "lengths_at_its_top_Å": {"C–H, parting": 1.52}, "bader_charge_of_the_gas's_atoms_at_its_end_e": -0.55, "reaction_energy_eV": {"r²SCAN+rVV10": -1.32, "rev-vdW-DF2": -1.01, "optB88-vdW": -0.89, "spread": "0.43 eV (33%)"}, "vibrations": "calculated", "log10_prefactor_per_second_at_250_C": 12.0, "notes_on_the_results": {"doubts": ["By r²SCAN+rVV10 at 250 °C its H could return within a second, so its rate holds only if that H is carried off."]}}, "other_reactions": [{"equation": "EtOH → OEt* + H*, by O–H scission", "r²SCAN+rVV10": {"reaction_energy_eV": -1.74}}]}, "Ta₂O₅": {"cell": "1.27 nm², 102 atoms before the gas, 1×1 k-points and 540 eV", "whole_molecule": {"shortest_distances_Å": {"its O to the face's Ta": 2.3, "its H to the face's O": 2.2}, "bader_charge_of_the_bound_molecule_e": 0.06, "binding_energy_eV": {"r²SCAN+rVV10": -1.2, "rev-vdW-DF2": -1.05, "optB88-vdW": -1.24, "HSE06-D3(BJ)": -1.15, "ωB97M-V": -1.25, "spread": "0.20 eV (17%)"}, "vibrations": "calculated", "desorption": {"log10_prefactor_per_second_at_250_C": 17.1, "log10_rate_constant_per_second": {"r²SCAN+rVV10": [4.2, 6.7, 8.4], "rev-vdW-DF2": [6.0, 8.1, 9.6], "optB88-vdW": [3.8, 6.4, 8.1], "HSE06-D3(BJ)": [4.8, 7.2, 8.8], "ωB97M-V": [3.7, 6.2, 8.0], "spread": [2.3, 1.9, 1.6]}}}, "fastest_reaction_by_r²SCAN+rVV10_at_250_C": {"equation": "OH* + EtOH → OEt* + H₂O", "sort": "condensation of its O–H with the face's O–H group", "lengths_at_its_top_Å": {"O–H, parting": 1.18, "H–O, forming": 1.24, "Ta–O, forming": 2.06}, "reaction_energy_with_the_by_product_in_the_gas_eV": {"r²SCAN+rVV10": -0.31, "rev-vdW-DF2": -0.3, "optB88-vdW": -0.37, "HSE06-D3(BJ)": -0.34, "ωB97M-V": -0.33, "spread": "0.07 eV (23%)"}, "desorption_barrier_of_the_by_product_eV": {"r²SCAN+rVV10": 0.76, "rev-vdW-DF2": 0.64, "optB88-vdW": 0.69, "HSE06-D3(BJ)": 0.63, "ωB97M-V": 0.73, "spread": "0.13 eV (17%)"}, "vibrations": "calculated", "log10_prefactor_per_second_at_250_C": 12.5}, "other_reactions": [{"equation": "EtOH → OEt* + H*, by O–H scission", "r²SCAN+rVV10": {"reaction_energy_eV": -1.06}, "notes_on_the_results": {"doubts": ["At 250 °C its product mostly falls back.", "A path with a saddle 0.19 eV lower was passed over, for its poorer product or its other stages."]}}]}}, "inhibitor_layers": {"Ru(0001)": {"form": "a layer of C₂H₅O from EtOH, held by O–Ru bonds (EtOH → C₂H₅O* + ½ H₂)", "molecules_in_the_cell": 9, "molecules_per_nm2": 5.7, "height_Å": 4.6, "bonds_to_the_face": {"O–Ru": {"for_each_molecule": 2.6, "mean_Å": 2.17}}, "share_of_the_face_hidden_from_above": 0.93, "widest_opening_from_above_Å": 1.1, "widest_opening_with_one_missing_Å": 1.6, "energy_of_adding_the_first_eV": {"r²SCAN+rVV10": -1.15, "rev-vdW-DF2": -1.01, "optB88-vdW": -1.08, "spread": "0.14 eV (12%)"}, "loss_by_heat": {"equation": "C₂H₅O* → C₂H₄O + H*", "doubts": ["Some of these results are doubtful; see the notes after them."], "note": "In r²SCAN+rVV10 its top is crossed far faster than this, and the rate is set by the escape of what leaves.", "reaction_energy_with_the_by_product_adsorbed_eV": {"r²SCAN+rVV10": -0.02, "rev-vdW-DF2": -0.02, "optB88-vdW": 0.07, "spread": "0.09 eV"}, "reaction_energy_with_the_by_product_in_the_gas_eV": {"r²SCAN+rVV10": 1.34, "rev-vdW-DF2": 1.13, "optB88-vdW": 1.29, "spread": "0.21 eV (16%)"}, "vibrations": "calculated", "log10_rate_per_molecule_per_second": {"r²SCAN+rVV10": [3.2, 6.1, 8.0], "rev-vdW-DF2": [5.7, 8.0, 9.2], "optB88-vdW": [4.8, 7.2, 8.6], "spread": [2.5, 1.9, 1.2]}, "notes_on_the_results": {"doubts": ["The layer is crowded, in that its weakest molecule gains 0.6 eV less than a lone one in r²SCAN+rVV10. Any one molecule's loss can relieve that, so a fast loss may only thin the layer."]}}}, "Ta₂O₅": {"form": "a layer of C₂H₅O from EtOH, held by O–Ta bonds, in place of some of the face's OH (EtOH + OH* → C₂H₅O* + H₂O)", "molecules_in_the_cell": 6, "molecules_per_nm2": 4.7, "height_Å": 1.7, "bonds_to_the_face": {"O–Ta": {"for_each_molecule": 1.3, "mean_Å": 2.02}}, "share_of_the_face_hidden_from_above": 0.81, "widest_opening_from_above_Å": 2.3, "widest_opening_with_one_missing_Å": 3.1, "energy_of_adding_the_first_eV": {"r²SCAN+rVV10": -0.31, "rev-vdW-DF2": -0.31, "optB88-vdW": -0.37, "HSE06-D3(BJ)": -0.35, "ωB97M-V": -0.33, "spread": "0.06 eV (19%)"}, "loss_by_heat": {"equation": "C₂H₅O* → C₂H₄ + O* + H*", "doubts": ["Some of these results are doubtful; see the notes after them."], "reaction_energy_with_the_by_product_in_the_gas_eV": {"r²SCAN+rVV10": 1.8, "rev-vdW-DF2": 1.71, "optB88-vdW": 1.79, "HSE06-D3(BJ)": 1.88, "ωB97M-V": 1.78, "spread": "0.17 eV (9%)"}, "vibrations": "calculated", "log10_rate_per_molecule_per_second": {"r²SCAN+rVV10": [-9.9, -5.6, -2.7], "rev-vdW-DF2": [-8.9, -4.8, -2.0], "optB88-vdW": [-9.1, -4.9, -2.1], "HSE06-D3(BJ)": [-12.1, -7.4, -4.2], "ωB97M-V": [-13.4, -8.4, -5.0], "spread": [4.5, 3.6, 3.0]}, "notes_on_the_results": {"doubts": ["The layer is crowded, in that its weakest molecule gains 0.4 eV less than a lone one in r²SCAN+rVV10. Any one molecule's loss can relieve that, so a fast loss may only thin the layer."]}}, "loss_by_H₂": {"equation": "C₂H₅O* + H₂ → EtOH + H*", "doubts": ["Where a top has no imaginary vibration, its softest one is taken as the reaction's.", "Some of these results are doubtful; see the notes after them."], "reaction_energy_with_the_by_product_in_the_gas_eV": {"r²SCAN+rVV10": 1.94, "rev-vdW-DF2": 1.79, "optB88-vdW": 1.99, "HSE06-D3(BJ)": 1.75, "ωB97M-V": 1.95, "spread": "0.24 eV (12%)"}, "vibrations": "calculated", "log10_rate_per_molecule_per_second": {"r²SCAN+rVV10": [-15.6, -11.0, -8.1], "rev-vdW-DF2": [-13.7, -9.6, -7.2], "optB88-vdW": [-16.2, -11.5, -8.4], "HSE06-D3(BJ)": [-13.3, -9.3, -7.0], "ωB97M-V": [-15.7, -11.2, -8.6], "spread": [2.9, 2.2, 1.6]}, "notes_on_the_results": {"doubts": ["A stretch of its way has no located saddle, and a higher one may lie there.", "Its top has no imaginary vibration among the atoms that were moved, so it's very flat, or needs more of the face to move.", "The layer is crowded, in that its weakest molecule gains 0.4 eV less than a lone one in r²SCAN+rVV10. Any one molecule's loss can relieve that, so a fast loss may only thin the layer."]}}}}, "precursor_on_a_full_layer": {"Ru(0001)": {"note": "These take the layer as given, though r²SCAN+rVV10 doesn't show it to stay at 150 or 250 or 350 °C.", "cell": "1.57 nm², with 172 atoms in the slab and its layer, 2×2 k-points and a cutoff of 540 eV", "not_searched": ["The clean face's reaction Ru(EtCp)₂ → Ru(EtCp)* + EtCp* wasn't searched here."], "whole_molecule": {"shortest_distances_Å": {"its Ru to an inhibitor's H": 2.95}, "height_of_its_Ru_above_the_undisturbed_layer's_highest_heavy_atom_Å": 3.2, "bader_charge_of_the_bound_molecule_e": 0.02, "binding_energy_eV": {"r²SCAN+rVV10": -0.65, "rev-vdW-DF2": -0.55, "optB88-vdW": -0.86, "spread": "0.31 eV (48%)"}, "vibrations": "estimated", "desorption": {"log10_prefactor_per_second_at_250_C": 18.2, "log10_rate_constant_per_second": {"r²SCAN+rVV10": [11.8, 13.0, "at once"], "rev-vdW-DF2": ["at once", "at once", "at once"], "optB88-vdW": [9.3, 11.0, 12.2]}}}, "fastest_reaction_by_r²SCAN+rVV10_at_250_C": {"equation": "Ru(EtCp)₂ → C₁₄H₁₇Ru* + H*, by C–H scission", "doubts": ["Some of these results are doubtful; see the notes after them."], "sort": "scission of one of its C–H bonds", "lengths_at_its_top_Å": {"C–H, parting": 1.53}, "reaction_energy_eV": {"r²SCAN+rVV10": -0.08, "rev-vdW-DF2": 0.24, "optB88-vdW": 0.04, "spread": "0.32 eV"}, "vibrations": "estimated", "log10_prefactor_per_second_at_250_C": 12.7, "notes_on_the_results": {"doubts": ["By r²SCAN+rVV10 at 250 °C its H could return within a second, so its rate holds only if that H is carried off.", "The search moved inhibitors by up to 2.7 Å across the face, and the energies include that. No barrier to those moves was calculated, so the layer may block more than this shows."]}}}, "Ta₂O₅": {"cell": "1.27 nm², with 138 atoms in the slab and its layer, 1×1 k-points and a cutoff of 540 eV", "not_searched": ["The layer leaves no site for exchange of its EtCp with the face's O–H.", "The clean face's reaction Ru(EtCp)₂ → Ru(EtCp)* + EtCp* wasn't searched here."], "whole_molecule": {"shortest_distances_Å": {"its H to an inhibitor's H": 2.27}, "height_of_its_Ru_above_the_undisturbed_layer's_highest_heavy_atom_Å": 2.0, "bader_charge_of_the_bound_molecule_e": 0.01, "binding_energy_eV": {"r²SCAN+rVV10": -0.64, "rev-vdW-DF2": -0.56, "optB88-vdW": -0.85, "HSE06-D3(BJ)": -0.69, "ωB97M-V": -0.74, "spread": "0.29 eV (45%)"}, "vibrations": "estimated", "desorption": {"log10_rate_constant_per_second": {"r²SCAN+rVV10": [12.0, "at once", "at once"], "rev-vdW-DF2": [12.9, "at once", "at once"], "optB88-vdW": [9.4, 11.1, 12.3], "HSE06-D3(BJ)": [11.3, 12.7, "at once"], "ωB97M-V": [10.8, 12.2, "at once"], "spread": [3.5, null, null]}}}}}, "precursor_on_a_layer_with_one_molecule_missing": {"Ru(0001)": {"note": "These take the layer as given, though r²SCAN+rVV10 doesn't show it to stay at 150 or 250 or 350 °C.", "cell": "1.57 nm², with 164 atoms in the slab and its layer, 2×2 k-points and a cutoff of 540 eV", "not_searched": ["The clean face's reaction Ru(EtCp)₂ → Ru(EtCp)* + EtCp* wasn't searched here."], "whole_molecule": {"shortest_distances_Å": {"its H to an inhibitor's H": 2.19}, "height_of_its_Ru_above_the_undisturbed_layer's_highest_heavy_atom_Å": 3.4, "bader_charge_of_the_bound_molecule_e": 0.01, "binding_energy_eV": {"r²SCAN+rVV10": -0.71, "rev-vdW-DF2": -0.61, "optB88-vdW": -0.88, "spread": "0.27 eV (38%)"}, "vibrations": "estimated", "desorption": {"log10_prefactor_per_second_at_250_C": 18.2, "log10_rate_constant_per_second": {"r²SCAN+rVV10": [11.1, 12.5, "at once"], "rev-vdW-DF2": [12.4, "at once", "at once"], "optB88-vdW": [9.1, 10.9, 12.1], "spread": [3.3, null, null]}}}, "fastest_reaction_by_r²SCAN+rVV10_at_250_C": {"equation": "Ru(EtCp)₂ → C₁₄H₁₇Ru* + H*, by C–H scission", "doubts": ["Some of these results are doubtful; see the notes after them."], "sort": "scission of one of its C–H bonds", "lengths_at_its_top_Å": {"C–H, parting": 1.52}, "reaction_energy_eV": {"r²SCAN+rVV10": -0.28, "rev-vdW-DF2": 0.2, "optB88-vdW": -0.06, "spread": "0.48 eV (171%)"}, "vibrations": "estimated", "log10_prefactor_per_second_at_250_C": 12.3, "notes_on_the_results": {"doubts": ["By r²SCAN+rVV10 at 250 °C its H could return within a second, so its rate holds only if that H is carried off.", "Its saddle wasn't followed down to the reactants and the products.", "The search moved inhibitors by up to 1.6 Å across the face, and the energies include that. No barrier to those moves was calculated, so the layer may block more than this shows."]}}}, "Ta₂O₅": {"cell": "1.27 nm², with 132 atoms in the slab and its layer, 1×1 k-points and a cutoff of 540 eV", "not_searched": ["The clean face's reaction Ru(EtCp)₂ → Ru(EtCp)* + EtCp* wasn't searched here."], "whole_molecule": {"shortest_distances_Å": {"its H to an inhibitor's O": 2.22}, "height_of_its_Ru_above_the_undisturbed_layer's_highest_heavy_atom_Å": 1.0, "bader_charge_of_the_bound_molecule_e": 0.02, "binding_energy_eV": {"r²SCAN+rVV10": -0.86, "rev-vdW-DF2": -0.71, "optB88-vdW": -1.06, "HSE06-D3(BJ)": -0.93, "ωB97M-V": -0.99, "spread": "0.35 eV (41%)"}, "vibrations": "estimated", "desorption": {"log10_prefactor_per_second_at_250_C": 18.2, "log10_rate_constant_per_second": {"r²SCAN+rVV10": [9.4, 11.1, 12.2], "rev-vdW-DF2": [11.1, 12.5, "at once"], "optB88-vdW": [6.9, 9.1, 10.6], "HSE06-D3(BJ)": [8.5, 10.4, 11.6], "ωB97M-V": [7.8, 9.8, 11.2], "spread": [4.2, 3.4, null]}}}, "other_reactions": [{"equation": "[C₂H₅O]* + Ru(EtCp)₂ → EtCp* + [C₂H₅O]Ru(EtCp), where the inhibitor's group is in square brackets", "doubts": ["Some of these results are doubtful; see the notes after them."], "r²SCAN+rVV10": {"reaction_energy_with_the_by_product_in_the_gas_eV": 2.42}, "notes_on_the_results": {"doubts": ["It rises to its products, with no saddle.", "The surface without what leaves was built afresh from the undisturbed layer, which gave a lower form than the search's own. No path to that form was searched.", "In the learned potential its products didn't keep the equation's bonds while they lay together on the surface, so only their energy apart is given."]}}]}}, "comparison": {"about": "These are calculated steps on ideal slabs, and no forecast of whether or where a film grows, even where the methods agree. A rule that we built on such steps called 22 of 50 published cases of selective deposition rightly (44%), where always saying “no selectivity” gets 25. What follows comes from the same states as the rates above. The precursor's uptake is how often an empty site gains it for at least a second. Where the bound molecule stays that long, every collision is assumed to count, less any that a calculated saddle before that state turns back. Otherwise it's the collisions times the chance of its likeliest reaction that leaves its central atom there. It has a range where a product can fall back or carry that atom off, or where the whole molecule, if it ignored its neighbours, would fill most sites but leaves within a second, as the further step that uses that state up takes a second or no time. Where r²SCAN+rVV10 has a by-product leave within that second, its calculated exit is the further step, and gives no range. By our own criterion the inhibitor stays where a lone molecule takes the layer's form within 100 s at 100 Pa, and then can't return to the gas within a second. A form that loses an H to a metal, or an acidic one to a bare metallic nitride's N or a metal's adsorbed O (whose hop to the metal is assumed), stays instead unless it's over 0.2 eV uphill in free energy, with that H adsorbed or gone as H₂ at 0.1 Pa, and always where we lack the H's energy. The layer is then taken to be complete, unless heat removes one of its molecules, or takes one over the top of a scission on a metal (other than a β hydrogen's), within a second, which may only thin it, and the precursor then has no rate. Nor has it where a form that wouldn't last crosses such a top, or loses one of two fragments other than H, sooner than it returns to the gas. Otherwise, where no form stays the surface is taken to be clean, though a few molecules may still break there, and where only another form does, whose layer wasn't calculated, the precursor has no rate. A layer is full by our own cut-off on what a further molecule gains, and a missing molecule's site is as it was before the inhibitor came. Further bonds, cross-links and reactions of a molecule's leftover ligands are left out, and only a few sorts of loss were searched. A form that has given off a by-product is assumed not to return, though on a hydroxylated oxide it might, by taking a neighbouring OH's proton.", "the_inhibitor's_fate": {"Ru(0001)": {"r²SCAN+rVV10": ["thins or decomposes", "thins or decomposes", "thins or decomposes"], "rev-vdW-DF2": ["thins or decomposes", "thins or decomposes", "thins or decomposes"], "optB88-vdW": ["thins or decomposes", "thins or decomposes", "thins or decomposes"]}, "Ta₂O₅": {"r²SCAN+rVV10": ["stays", "stays", "stays"], "rev-vdW-DF2": ["stays", "stays", "stays"], "optB88-vdW": ["stays", "stays", "stays"], "HSE06-D3(BJ)": ["stays", "stays", "stays"], "ωB97M-V": ["stays", "stays", "stays"]}}, "log10_of_the_precursor's_uptake_on_Ru(0001)_over_that_on_Ta₂O₅": {"without the inhibitor": {"r²SCAN+rVV10": ["0.0 to 10.2", 8.6, 8.0], "rev-vdW-DF2": [11.0, 9.8, 9.2], "optB88-vdW": ["0.0 to 6.9", "0.0 to 5.8", 5.7], "spread": [11.0, 9.8, 3.5]}}, "at_250_C": {"the inhibitor": "By r²SCAN+rVV10, on Ru(0001) the inhibitor thins or decomposes, and on Ta₂O₅ it stays. On Ru(0001) the layer's form lasts only if the H that it loses is carried off. On Ru(0001) heat removes a better-held molecule of the layer in about 10^-6 s (C₂H₅O* → C₂H₄O + H*, +1.3 eV). What that leaves can differ from the calculated gap.", "without the inhibitor": "By r²SCAN+rVV10, on Ru(0001) the precursor binds by 3.2 eV and stays, and is assumed to be taken up at every collision, which is an upper limit, as any barrier on its way in is left out. On Ru(0001) its bound state already has a bond far longer than in the gas, and so is partly reacted. On Ta₂O₅ the precursor is taken up by reacting (O–H* + Ru(EtCp)₂ → O–Ru(EtCp)* + EtCpH), at about 10^-4 s⁻¹. Its calculated uptake is at least tenfold faster on Ru(0001) by r²SCAN+rVV10 and rev-vdW-DF2, but left undecided between the two by optB88-vdW."}}, "run_times": {"about": "Measured hours of all the calculations that this pair draws on, most of which other records share. A card is a GPU.", "programs": ["dft", "dft", "PET-MAD-S 1.6.0", "dft-python", "simple-dftd3 1.7"], "r²SCAN+rVV10": {"core_hours": 2342.8, "card_hours": 0.55}, "rev-vdW-DF2": {"core_hours": 279.15}, "optB88-vdW": {"core_hours": 274.34}, "HSE06-D3(BJ)": {"core_hours": 138.89, "card_hours": 0.08}, "ωB97M-V": {"core_hours": 447.9, "card_hours": 0.23}, "searches, and other runs": {"core_hours": 926.33, "card_hours": 0.38}}}